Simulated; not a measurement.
{"formula": "IrVO5", "space_group": "C2/c", "property": "surface energy and work function", "of": {"face": "(1 1 0)", "termination": "half a plane of O, with V at 1.71 Å, O at 2.07 Å, half a plane of O at 2.30 Å and O at 2.46 Å beneath it as cut"}, "method": {"name": "r²SCAN on a slab", "program": "dft", "known_error": "In our r²SCAN tests on four faces of Fe and Ni, work functions were 0.25 to 1.0 eV too low, and Fe's mean surface energy matched measurement; other magnets' are untested."}, "notes": ["The slab was started in the crystal's magnetic order, and no other was tried at the face.", "The surface stress is rough: in our test on one face of a metal, it went from 0.8 to 1.9 N/m with the mesh and the thickness.", "The cut isn't flat, but goes round some atoms.", "The cut breaks 5.5 Ir–O (1.96 Å) bonds per nm², for the two new faces together.", "The slab is bare and stoichiometric. A learned potential (PET-OMat) chose its cut and starting positions, from which r²SCAN relaxed it. A reconstruction may have been missed, and no other thickness was tried.", "The values leave out spin–orbit coupling.", "The remaining notes are on the crystal's structure and ground state.", "Without a U, r²SCAN can turn an insulating oxide or halide with moments into a metal.", "r²SCAN can give a metal moments that are too large, or that the real one lacks, and can choose the wrong order."], "caution": "Some of these results are doubtful; see the notes after them.", "values": {"surface_energy_J_per_m2": 0.86, "work_function_eV": 7.89, "tensile_surface_stress_averaged_over_directions_N_per_m": 0.1, "outer_atoms_move_out_from_slab_middle_A": {"O": 0.03}}, "structure": {"cell": {"a": 7.637, "b": 7.628, "c": 7.215, "beta": 119.27}, "sites": [["Ir", "4a", 0, 0, 0], ["V", "4e", 0, 0.3844, 0.25], ["O", "4e", 0, 0.9535, 0.25], ["O", "8f", 0.0161, 0.2506, 0.4469], ["O", "8f", 0.2065, 0.4809, 0.844]], "relaxed_in": "r²SCAN", "starting_structure": "a calculated one from the Alexandria database", "slab": {"atoms": 42, "thickness_A": 15.1, "surface_cell": {"a": 5.4, "b": 7.21, "gamma": 110.2}}}, "ground_state": {"method": "r²SCAN", "program": "dft", "energy_above_hull_meV_per_atom": 65, "magnetic_order": "antiferromagnetic"}, "notes_on_the_results": {"notes": ["The final run, on a finer mesh than the relaxation's, leaves forces of up to 0.19 eV/Å, so the moves are rough.", "The remaining notes are on the crystal's structure and ground state.", "Spin–orbit coupling takes the ground state's density of states at the Fermi level from 0.11 to 0.15 per eV per atom.", "The moments vanish in a run with spin–orbit coupling, so the magnetic order that is given may exist only without it."]}, "run_times": {"this_property": ["The learned potential PET-OMat, first guess at the structure, which DFT may not use (14 atoms): 13 s on 4 vCPUs (AMD EPYC).", "The learned potential PET-OMat, screening and relaxations of candidate slabs, 3 runs (at most 96 atoms): from 3.1 min (1 face) to 16 min (14 faces) on 16 vCPUs (AMD EPYC), summing to 23 min.", "r²SCAN relaxation in a fixed cell, 5 runs (spin-polarised, cell with vacuum): from 2.8 min (42 atoms, 35 k-points, 7 steps) to 10 min (56 atoms, 28 k-points, 14 steps) on 16 vCPUs (AMD EPYC), summing to 25 min.", "r²SCAN single point, 10 runs (spin-polarised): from 69 s (14 atoms, 1,144 k-points) to 5.5 min (56 atoms, 66 k-points, cell with vacuum) on 16 vCPUs (AMD EPYC), summing to 30 min.", "r²SCAN single point with band energies, 3 runs (spin-polarised, cell with vacuum): from 2.7 min (28 atoms, 121 k-points, bands at 38 k-points) to 5.2 min (42 atoms, 88 k-points, bands at 29 k-points) on 16 vCPUs (AMD EPYC), summing to 12 min.", "Together these used 24 vCPU-hours.", "These runs were for 5 cuts of its faces together."]}}